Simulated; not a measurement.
{"formula": "Sr2NiIrO6", "space_group": "Fm-3m", "property": "band gap and magnetic moments under pressure", "method": {"name": "r²SCAN+U (U = 2.4 eV on Ni), from cells of slightly less and more volume with the shape and atoms relaxed, at 0 K", "program": "dft", "known_error": "In our tests of r²SCAN on nine mostly stiff crystals without moments, the gap's dE/d ln V was on average 1.0 eV from the measured one and its dE/dP 7 meV per GPa, though a soft crystal's error per GPa can be many times that, and those tests say nothing of a magnet's slopes."}, "notes": ["The slopes leave out spin–orbit coupling, which can change them.", "The remaining notes are on the crystal's structure and ground state.", "The magnetic orders were compared without spin–orbit coupling, which is strong on Ir, and can change which is lowest.", "r²SCAN+U can choose the wrong magnetic order, or give one to a crystal that really has none."], "caution": "Some of these results are doubtful; see the notes after them.", "structure": {"cell": {"a": 7.871}, "sites": [["Sr", "8c", 0.25, 0.25, 0.25], ["Ni", "4a", 0, 0, 0], ["Ir", "4b", 0.5, 0.5, 0.5], ["O", "24e", 0.2562, 0, 0]], "relaxed_in": "r²SCAN+U (U = 2.4 eV on Ni)", "starting_structure": "a calculated one from the Open Quantum Materials Database"}, "values": {"gap_slope_with_pressure_meV_per_GPa": 0.5, "gap_slope_with_log_volume_eV": -0.08, "least_direct_gap_slope_with_log_volume_eV": 0.34, "log_moment_slope_with_log_volume": 0.07, "hydrostatic_bulk_modulus_GPa": 154}, "ground_state": {"method": "r²SCAN+U", "program": "dft", "energy_above_hull_meV_per_atom": 8, "band_gap_eV": 0.64, "band_gap_with_spin_orbit_eV": 0.63, "magnetic_order": "antiferromagnetic"}, "notes_on_the_results": {"notes": ["With 2% less and more volume (steps of 0.02 in ln V), and the shape and atoms relaxed, in the same magnetic order, the pressure changes by +3.22 and −2.92 GPa, which is a bulk modulus of 154 GPa.", "The r²SCAN+U gap changes by +2 meV when squeezed and by −1 meV when stretched, so dE/d ln V is −0.08 eV and dE/dP is 0.5 meV per GPa.", "The least direct gap changes by −7 meV when squeezed and by +7 meV when stretched, so its dE/d ln V is 0.34 eV and its dE/dP is −2.2 meV per GPa.", "The integral of the spin density's size, which is 0.49 μB per atom, changes by −0.15% when squeezed and by +0.14% when stretched, so d ln m/d ln V is 0.07.", "Its elastic constants didn't settle whether the structure is mechanically stable, and these results are for it with its symmetry kept.", "A slope of under 1 eV in the volume is within the method's error, so even its sign is unsure.", "The remaining notes are on the crystal's structure and ground state.", "The crystal lies 8 meV per atom above another structure of this formula, one from the Materials Project in space group I4/m.", "In its magnetic order, a distortion shifts atoms by up to 0.01 Å, which is averaged out in the structure that is given.", "The crystal has moments on Ir, which has no U, and in our tests on such compounds the gap in r²SCAN+U was typically a third of HSE06's."]}, "run_times": {"this_property": ["r²SCAN+U relaxation in a fixed cell, 5 runs (40 atoms, 100 k-points, spin-polarised): from 18 s (1 step) to 60 s (5 steps) on 16 vCPUs, summing to 2.9 min.", "r²SCAN+U single point with band energies, 3 runs (40 atoms, 100 k-points, bands at 21 k-points, spin-polarised): 22 to 49 s each on 16 vCPUs (AMD EPYC), summing to 1.8 min.", "Together these used 74 vCPU-minutes."]}}